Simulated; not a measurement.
{"formula": "In4Sn", "space_group": "C2/m", "property": "orbital make-up of the electronic states", "method": {"name": "r²SCAN, with Löwdin's projections of the states", "program": "our DFT code", "known_error": "In our tests on 61 crystals, our DFT code and VASP agreed within 0.05 eV on a centre and 1 point on a share nine times in ten, but another choice of orbitals often changes a share by 10 to 60% of itself, and typically moves a centre by 0.1 eV, or by 0.3 for an early metal's d and 0.7 for a metal's p."}, "notes": ["Our DFT code projects the states on free atoms' orbitals, made orthogonal by Löwdin's method, and our own script averages over energy, so counts and shares are approximate.", "A shell's centre is the mean energy of the middle 80% of its filled states, over all its element's atoms, and its marks are the means around their 10% and 90% points. Its count includes its share of the bonds, so a formally empty shell has one too.", "Energies are from the Fermi level, and states are counted down to −17 eV. A shell may have gaps between its marks, so its centre is a mean and needn't be a level. Weight in a distant band can pull a mark far out, and the centre too.", "Densities of states are of both spins, and are converged to about 5%, except beside narrow peaks and in dips. Those at the Fermi level are averaged over about 0.1 eV, so beside a steep edge they take in its tail.", "The rest of the states lies in shells that aren't named, such as most elements' outer s, or in no orbital, as between the atoms.", "These states are calculated without spin–orbit coupling, which would split In 5p and Sn 5p.", "The remaining notes are on the crystal's structure and ground state.", "r²SCAN puts grey tin, the reference for Sn, about 0.1 eV per atom too far below white tin, the metal (against the real difference in Mehl et al., arXiv:2010.07168). So a metal's formation energy can be about 0.1 eV too high for each Sn atom, as our fit to measured intermetallics also finds, with a wide scatter. That changes its energy above the hull only where elemental Sn is a competing phase."], "caution": "The crystal's structure or ground state is in some doubt; see the notes after the results.", "structure": {"cell": {"a": 10.136, "b": 4.49, "c": 7.337, "beta": 126.99}, "sites": [["In", "4i", 0.1971, 0, 0.5948], ["In", "4i", 0.3994, 0, 0.1989], ["Sn", "2a", 0, 0, 0]], "relaxed_in": "r²SCAN", "starting_structure": "a calculated one from the Alexandria database"}, "values": {"filled_shells": {"In 5s": {"electrons_per_atom": 1.3, "centre_eV": -4.52, "lower_mark_eV": -8.4, "upper_mark_eV": -1.0}, "In 5p": {"electrons_per_atom": 1.7, "centre_eV": -3.69, "lower_mark_eV": -8.4, "upper_mark_eV": -0.6}, "Sn 5s": {"electrons_per_atom": 1.6, "centre_eV": -6.53, "lower_mark_eV": -9.4, "upper_mark_eV": -2.0}, "Sn 5p": {"electrons_per_atom": 2.3, "centre_eV": -3.01, "lower_mark_eV": -7.1, "upper_mark_eV": -0.5}}, "states_at_the_fermi_level_per_eV_per_atom": 0.43, "mean_states_per_eV_per_atom_in_ranges_from_the_fermi_level": {"−1.5 to 0 eV": 0.46, "−0.3 to 0 eV": 0.43, "0 to 0.3 eV": 0.44, "0 to 1.5 eV": 0.47}, "shares_at_the_fermi_level_percent": {"In 5p": 49, "In 5s": 24, "Sn 5p": 21, "Sn 5s": 3, "the rest": 3}, "states_at_the_fermi_level_per_eV_per_atom_of_its_element": {"In 5s": 0.13, "In 5p": 0.27, "Sn 5s": 0.071, "Sn 5p": 0.45}}, "ground_state": {"method": "r²SCAN", "program": "our DFT code", "energy_above_hull_meV_per_atom": 60, "magnetic_order": "none"}, "notes_on_the_results": {"notes": ["Within 1.5 eV of the Fermi level the density of states, per eV and atom and averaged over about 0.1 eV, is highest (0.52) at −1.10 eV. Within 1.5 eV of the Fermi level it is lowest (0.42) at −0.05 eV.", "The remaining notes are on the crystal's structure and ground state.", "The crystal's relaxation moved far from the starting structure.", "Started from a learned potential's guess instead, DFT relaxes the crystal into another form, with space group I4/m and 26.55 Å³ per atom, which is 5 meV per atom lower."]}, "run_times": {"this_property": ["Our DFT code, r²SCAN single point with density of states (5 atoms, 9×9×9 k-mesh, 17×17×17 k-mesh for the density of states): 29 s on 16 vCPUs (AMD EPYC)."]}}